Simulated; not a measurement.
{"formula": "Cr5B2P", "space_group": "I4/mcm", "property": "electron–phonon coupling and superconductivity", "method": {"name": "An attempt at harmonic phonons and their coupling to the electrons by linear response in r²SCAN, without spin–orbit coupling, and then at the isotropic Eliashberg equations, with an assumed μ* of 0.13, the conventional value (arXiv:cond-mat/9604124), which we take at the phonons' root mean square energy", "program": "dft", "known_error": "In our tests on 39 superconductors it gave 0.3 to 5.5 times the measured transition temperature, and typically 1.3 times, on 20 its λ was typically 1.5 times the value inferred from experiment, and a few metals that hardly superconduct, or don't, got transitions of up to 12 K."}, "notes": ["Spin fluctuations are left out, and if they are strong here they would lower the transition, or remove it.", "In our test, V and two compounds of Ni got three to five times their measured transitions, and other crystals that are rich in V, Cr or Ni may too.", "The remaining notes are on the crystal's structure and ground state.", "r²SCAN puts the magnetic metals Cr, Fe and Co too low in energy beside many of their compounds, so one that has been made can seem unstable, most of all where that element is among its competing phases.", "r²SCAN can give a metal moments that are too large, or that the real one lacks, and can choose the wrong order."], "caution": "Some of these results are doubtful; see the notes after them.", "structure": {"cell": {"a": 5.594, "c": 10.284}, "sites": [["Cr", "4c", 0, 0, 0], ["Cr", "16l", 0.171, 0.671, 0.138], ["B", "8h", 0.3835, 0.8835, 0], ["P", "4a", 0, 0, 0.25]], "relaxed_in": "r²SCAN", "starting_structure": "a calculated one from the Materials Project"}, "values": {"electron_phonon_coupling_lambda": null, "superconducting_temperature_K": null}, "ground_state": {"method": "r²SCAN", "program": "dft", "energy_above_hull_meV_per_atom": 11, "magnetic_order": "ferrimagnetic", "kind_of_order_is_decided_in_this_method": false}, "notes_on_the_results": {"notes": ["No value is given. The ground state has moments, which a run in PBEsol didn't keep, and this calculation is of the crystal without them.", "The run's numbers follow all the same. They may be far off.", "The DFT code relaxed the crystal again in r²SCAN, where its volume is 3.4% smaller. Linear response gave its harmonic phonons and their coupling to the electrons, on a mesh that stands for a supercell 11 Å wide. The electrons' smearing of 0.4 eV, with which the phonons were calculated, can hide a weak charge-density wave. For the sums over the Fermi surface, the phonons and their coupling were interpolated onto a much denser mesh.", "Coupling: λ = 0.67, with 0.92 states per eV per atom at r²SCAN's Fermi level. The phonons that couple have a logarithmic mean of 28.4 meV and a root mean square of 32.9 meV, so λ⟨ω²⟩ = 721 meV². That product goes inversely as the mass of the atoms that move, so it weighs light atoms most, and compares the strength of scattering only between crystals of like masses. The highest phonon is 88.8 meV.", "Phonons under 26.9 meV give half of λ. By wavevector, the 47% of the zone that couples most strongly gives half. The three lowest of the 48 branches give 10%. By the atoms that move, Cr gives 0.57, B gives 0.04 and P gives 0.06.", "Transition: the isotropic Eliashberg equations give 7.2 K with an assumed repulsion of μ* = 0.13 at the phonons' root mean square energy, 9.9 K with 0.10 and 4.9 K with 0.16. McMillan's formula gives 7.6 K, and Allen and Dynes's 7.9 K.", "The anisotropic equations, which let the gap vary over the Fermi surface as it can in a clean crystal, and follow the density of states away from the Fermi level, give 8.0 K. At a quarter of that temperature, the middle 90% of the states at the Fermi level have gaps of 0.84 to 1.48 meV, a spread of 54% of their mean.", "The coupling makes the electrons 1 + λ = 1.67 times as heavy, and with that their heat capacity over the temperature is γ = 28.99 mJ/(mol K²) per formula unit. The bands alone give a plasma energy of E = 3.6 eV and a Fermi speed of v = 0.23 × 10⁶ m/s, in the mean over directions. Without defects, the London penetration depth is then ħc√(1 + λ)/E = 71 nm. Mitrović's fit gives a superconducting gap of Δ = 1.11 meV for the isotropic transition, and so a coherence length of ħv/(πΔ(1 + λ)) = 25.9 nm.", "With an eighth of the points on the mesh for the Fermi surface, λ comes out 1% lower, and the transition 0.2 K lower. The full mesh's density of states is within 3% of the converged one. The phonons' own mesh wasn't refined.", "The remaining notes are on the crystal's structure and ground state.", "The magnetic order is undecided, since the lowest states are too close to rank with confidence."]}, "run_times": {"this_property": ["r²SCAN single point, 2 runs (16 atoms): 4 s (75 k-points) and 10 s (600 k-points) on 4 vCPUs (AMD EPYC).", "r²SCAN relaxation (16 atoms, 245 k-points, 6 steps): 10 s on 16 vCPUs (Intel Xeon).", "r²SCAN DFPT electron–phonon coupling with its ground state, Boltzmann resistivity and Eliashberg equations (16 atoms, 6×6×6 k-mesh, 2×2×2 q-mesh, 16×16×16 fine k- and q-mesh): 21 min on 60 vCPUs (AMD EPYC).", "Together these used 21 vCPU-hours."]}}